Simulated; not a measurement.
{"formula": "Y6Ni2Ru", "space_group": "Immm", "property": "optical response and colour of a metal", "method": {"name": "r²SCAN", "program": "dft", "known_error": "In our tests on 21 metals, its reflectance near 633 nm missed the measured one by 4 percentage points in the median, but by 19 to 28 in copper, TiN and AuAl₂, and in an earlier test by 38 in VN."}, "notes": ["The spectrum is that of independent particles, without local fields or spin–orbit coupling. The free electrons' damping isn't calculated, but taken as 0.1 eV. The transitions between bands are smeared by 0.1 eV, and their lifetimes, which would smooth peaks and dips, are left out.", "A reflectance is a flat surface's at normal incidence, and the colour is that of its mirror reflection in daylight. They and ε are means over polarisations. The film is free-standing and has that mean ε, and the sunlight is AM1.5G. The sphere is far smaller than the wavelength, and a value for a range is a mean over photon energy.", "The lowest plasmon is taken as the first energy at which ε₁ rises through zero with an ε₂ under 2, or under 5 if that zero is sharp. The strongest peak of energy loss can lie far higher. Over 8 eV ε₁ often grazes zero, so the plasmon can be many eV wide, and another zero could have counted. Its energy hasn't been tested against measurement."], "values": {"unscreened_plasma_energy_of_free_electrons_eV": 1.72, "least_unscreened_plasma_energy_over_polarisations_eV": 1.45, "polarisation_of_plasmon_and_onset": "along b", "lowest_plasmon_eV": 12.39, "interband_onset_eV": null, "reflectance_percent": {"450 nm": 53, "550 nm": 54, "633 nm": 56, "650 nm": 56}, "permittivity_at_633_nm": {"ε1": -0.57, "ε2": 22}, "interband_ε2": {"0.5 eV": 68, "0.75 eV": 39, "1 eV": 26, "1.25 eV": 23, "1.5 eV": 26, "2 eV": 21, "3 eV": 14, "5 eV": 5.3}, "plasmonic_quality_−ε1/ε2_at_633_nm": 0.03, "colour_CIELAB": {"L*": 79, "a*": 1, "b*": 1, "C*": 1}, "sunlight_absorbed_by_an_opaque_piece_percent": 44, "daylight_through_a_10_nm_film_percent": 23, "width_of_hyperbolic_range_eV": 0.0, "absorption_of_a_small_sphere_in_water_um2_per_um3": {"400 to 700 nm": 15, "700 to 1350 nm": 4.9}, "mean_interband_ε2_from_800_to_2500_nm": 33}, "structure": {"cell": {"a": 9.407, "b": 9.56, "c": 9.505}, "sites": [["Y", "8l", 0, 0.1887, 0.1728], ["Y", "8m", 0.3169, 0, 0.2679], ["Y", "8n", 0.3265, 0.2539, 0], ["Ni", "4e", 0.1597, 0, 0], ["Ni", "4i", 0, 0, 0.384], ["Ru", "2b", 0, 0.5, 0.5], ["Ru", "2d", 0.5, 0, 0.5]], "relaxed_in": "r²SCAN", "starting_structure": "a calculated one from the Alexandria database"}, "ground_state": {"method": "r²SCAN", "program": "dft", "energy_above_hull_meV_per_atom": 48, "magnetic_order": "none"}, "notes_on_the_results": {"notes": ["The free electrons' plasma energy is 1.72 eV (1.4 along a, 1.9 along b and 1.7 along c). The plasmon is given for light polarised along b, where the crystal conducts best. That polarisation's ε₁ first rises through zero at 0.95 eV, but with an ε₂ of 22 that is too damped to count as a plasmon. The lowest zero that is sharp, or has little loss, is the plasmon at 12.39 eV.", "For light polarised along b, the ε₂ of the transitions between bands is already over 1 at 0.3 eV, the lowest energy that is looked at, so no onset is given. A clear window, in which it stays under 1 just above the plasmon, is looked for only where the plasmon lies under 5 eV.", "At 633 nm, by axis, ε is −1.3 + 22i along a, 3.2 + 20i along b and −3.7 + 23i along c. Depending on the polarisation, it reflects 56% along a, 51% along b and 59% along c, a contrast of 8 points.", "The absorption of a small sphere of it in water has no strong, clear peak between 0.5 and 5 eV, but rises to 101 μm² per μm³ by 5 eV. The sphere's plasmon needs ε₁ near −3.5 and a small ε₂.", "From 1.73 eV to 2.47 eV, ε₁ is negative for one polarisation and positive for another, and that is the widest of several such stretches. But to count as hyperbolic it has to be larger in size than ε₂ in both, and no such range is 0.05 eV wide. Within that stretch it comes nearest at 1.88 eV, where ε is −0.49 + 23i along a, 3.8 + 21i along b and −4.7 + 27i along c."]}, "run_times": {"this_property": ["r²SCAN single point with independent-particle optics (18 atoms, 192 k-points, 328 bands, k·p interpolation between the k-points): 89 s on 16 vCPUs (AMD EPYC)."]}}